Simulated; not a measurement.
{"material": "amorphous SiO₂/largely crystalline HfO₂ with an oxide layer of 50% Al and 50% Ho, at 10.9×10¹⁴ cations/cm²", "family": "thinner and thicker dipole layers between amorphous silica and largely crystalline hafnia", "design": {"dopant": "Al", "codopant": "Ho", "share": 50, "cations": 12}, "added_cations_1e14_per_cm2": {"Al": 5.44, "Ho": 5.44}, "method": "Learned potentials made this structure. NEP89 quenched the two films, and PET-MAD relaxed them, and then, with every mass set to 25 u, melted the middle of the stack at 5000 K, held it at 3200 K for 4.5 ps, cooled it to 1400 K in 9 ps and then to 100 K, and relaxed it. r²SCAN in our DFT code at 500 eV (PAW, Γ point, dipole correction) then relaxed it for up to 12 steps, towards 0.12 eV/Å. Atoms tagged 0 stayed where the potentials put them, and those tagged 2 moved as one body. The undoped stacks' and crystalline oxides' values were calculated beforehand in our DFT code, with the same PAW files. A threshold shift is the vacuum step of a blank, which is the same stack with a layer of HfO₂, less this stack's. The learned potential is poor for open 4f shells, so it melted Y in place of Ho, and only the DFT relaxation tells the two apart. There Ho is trivalent, with its 4f electrons held in the core, so their levels are left out of the gap. The blank's layer has as many cations as this one. What HSE06 adds to the blank is taken from a blank with eight. No cell was tested for whether bonds still join the silica to the hafnia.", "check_against_measurements": "At this dose the method failed its check. With La, Al and Y, mean shifts from the blank were 0.37 V off, where predicting no shift gives 0.29, though the three came out in the measured order. From the stack with no layer, which wasn't the check's zero, they were 0.20 V off. The measured values were interpolated or scaled from other doses, and the other elements and quantities are unchecked at this one. Measured with Al alone, in other stacks: +40 mV for each 10¹⁴/cm² (Suarez-Segovia et al., IEEE Electron Device Letters), and +0.12 V for 0.56 nm of its oxide (Zheng et al., IEEE Transactions on Electron Devices, 2022). No measured shift was compared for Ho.", "limits": "There is no silicon channel, gate metal or fixed charge, and the layer was put at the interface by hand. The potentials have no explicit long-range electrostatics. PET-MAD's energies favour large dipoles more than r²SCAN's do, so it probably exaggerates differences between layers. The slab's free faces can set its gap. The melt's height is fixed by an assumed volume for each oxide, which the added thickness mostly repeats.", "note": "This is one small glass. Its step scatters from glass to glass by 0.6 to 1.2 V, depending on the layer, so only the mean of many is a prediction. A state's shares are as our DFT code divides it among the atoms, and another division would give other shares.", "caution": "Some of these results are doubtful; see the notes after them.", "zero_of_the_shifts": "The blank only adds HfO₂ to HfO₂, which should shift nothing, yet its vacuum step lies 0.41 ± 0.05 V from that of the stack with no layer, for an unknown cause. So the zero of these shifts is unsure by about that much, and those from the blank were mostly more negative than the measured ones. This layer's mean shift is negative from the blank and positive from the stack with no layer, so the calculation doesn't show which way it moves a threshold.", "threshold_shift_of_all_cells_V": {"mean": -0.282, "standard_error": 0.087, "cells": 128, "mean_from_the_stack_with_no_layer": 0.128}, "r2SCAN": {"vacuum_step_hafnia_less_silica_eV": -2.349, "slab_gap_eV": 3.002, "highest_filled_state_shares": {"O": 0.95, "Si": 0.02, "Hf": 0.0, "Al": 0.02, "Ho": 0.01}, "lowest_empty_state_shares": {"O": 0.4, "Si": 0.0, "Hf": 0.6, "Al": 0.0, "Ho": 0.0}, "threshold_shift_V": 0.475, "largest_force_left_eV_per_angstrom": 0.112, "dopants": {"Al": {"effective_coordination_number": 4.17, "oxygen_bond_angstrom": 1.793, "share_of_its_oxygens_on_Si": 0.11, "share_of_its_oxygens_on_Hf": 0.63}, "Ho": {"effective_coordination_number": 4.72, "oxygen_bond_angstrom": 2.216, "share_of_its_oxygens_on_Si": 0.38, "share_of_its_oxygens_on_Hf": 0.42}}, "Si_O_Si_bridges": 44, "oxygens_on_one_Si": 8, "O_O_bonds": 0}, "structure_from_the_learned_potentials": {"cell_angstrom": [10.5, 10.5, 30.0], "elements": "O O O O Si O O Si O Si O Si O O O O O Si Si O O Si Si Si O Si O O O Si O O O Si Si O O O Si O Si O O Si O Si O O Si O O O O O Si O O O O O O Si O Si Si O O O Si O O Si O O Hf O O O O O Hf O Hf Hf O O O Hf Hf O Hf Hf O O Hf Hf O O O O O O O O O Hf O O Hf Hf O O O O O O O Hf O O O Hf Hf Hf O Hf Hf O O O Hf O O O Hf O O O Hf O Hf O Hf O O O Al O O O O O O Ho O O O O O Al O O Al Ho Ho Ho O O Ho Al Al Al Ho O", "tags": "111010101100111010101010011111110101000001110000000000011001110011110001112212122212112122222111111122121221212212112121112111222212211221112122111111111111111111111111111111", "positions_angstrom": [[2.951, 6.049, 11.719], [7.934, 8.091, 10.015], [1.869, 8.98, 18.873], [5.884, 2.443, 5.612], [9.934, 2.644, 10.68], [0.564, 1.267, 5.527], [6.306, 2.333, 12.235], [8.22, 1.629, 8.412], [8.891, 5.874, 9.107], [4.0, 5.403, 10.634], [4.979, 0.571, 7.378], [3.121, 4.092, 7.795], [6.593, 10.329, 12.072], [0.553, 8.988, 9.87], [1.461, 8.167, 12.364], [8.508, 2.124, 5.373], [9.629, 9.257, 11.956], [9.2, 8.319, 5.989], [1.473, 7.915, 9.079], [8.0, 7.351, 5.383], [5.654, 1.001, 9.908], [5.835, 0.018, 8.631], [8.557, 7.915, 11.548], [1.862, 1.843, 8.889], [3.276, 1.653, 5.743], [4.428, 7.778, 9.167], [8.54, 2.116, 9.929], [3.301, 4.858, 9.246], [9.808, 2.22, 12.218], [2.831, 7.243, 12.831], [6.878, 4.82, 13.051], [0.917, 6.443, 9.487], [7.012, 6.582, 7.66], [10.089, 5.766, 10.175], [3.934, 6.487, 6.282], [2.953, 8.224, 9.684], [9.583, 1.3, 7.609], [5.411, 6.386, 5.588], [4.66, 1.943, 6.562], [0.157, 7.94, 5.34], [6.974, 6.236, 6.059], [1.55, 0.138, 11.743], [2.991, 1.691, 10.026], [5.686, 3.836, 12.69], [1.915, 0.639, 7.798], [9.534, 1.0, 6.006], [1.792, 3.168, 7.927], [2.84, 7.321, 5.423], [8.152, 7.243, 8.621], [7.395, 0.229, 8.224], [2.162, 9.77, 5.537], [4.149, 7.168, 7.724], [7.429, 4.682, 5.741], [3.195, 5.057, 6.507], [1.643, 8.293, 5.92], [4.139, 0.763, 12.084], [4.983, 6.642, 10.16], [9.048, 9.944, 5.738], [7.467, 2.858, 7.654], [10.276, 4.227, 10.543], [4.866, 4.254, 11.323], [5.636, 1.012, 11.524], [4.41, 3.12, 7.651], [1.981, 0.748, 6.152], [2.683, 1.364, 11.624], [0.53, 1.846, 9.802], [5.449, 9.01, 9.004], [2.103, 2.524, 12.51], [7.337, 3.072, 6.046], [9.196, 7.953, 7.592], [1.437, 8.235, 7.517], [0.747, 9.306, 11.426], [3.532, 5.277, 16.276], [0.312, 1.604, 16.767], [2.24, 0.433, 24.232], [0.487, 6.831, 24.656], [6.248, 4.547, 15.901], [2.243, 9.679, 22.648], [7.513, 0.275, 20.766], [5.741, 9.687, 22.644], [9.239, 0.434, 24.23], [5.74, 7.16, 22.845], [5.88, 9.48, 20.388], [5.74, 0.436, 24.228], [6.32, 7.681, 15.496], [8.931, 3.234, 18.893], [5.74, 1.91, 22.838], [7.596, 3.825, 17.07], [7.491, 8.273, 23.128], [7.491, 4.391, 24.601], [5.74, 5.686, 24.233], [0.492, 3.019, 23.13], [3.991, 4.39, 24.604], [2.092, 5.863, 20.057], [7.855, 7.046, 19.047], [9.267, 9.761, 20.403], [3.327, 0.361, 17.484], [9.618, 6.671, 11.463], [7.936, 5.767, 17.578], [9.765, 5.972, 19.654], [0.49, 4.389, 24.601], [9.241, 7.155, 22.835], [0.557, 8.417, 21.006], [7.493, 6.833, 24.655], [7.437, 3.103, 21.007], [7.491, 3.023, 23.127], [2.24, 7.152, 22.842], [5.099, 9.947, 15.852], [3.989, 8.271, 23.132], [9.126, 4.371, 20.545], [7.49, 9.641, 24.603], [0.489, 9.638, 24.598], [8.797, 3.055, 15.695], [2.24, 1.902, 22.84], [5.464, 0.719, 19.39], [5.859, 3.275, 18.871], [3.988, 6.832, 24.66], [5.722, 4.48, 20.504], [9.241, 1.905, 22.84], [2.693, 3.646, 18.78], [0.342, 0.473, 20.629], [4.05, 1.993, 18.587], [3.99, 3.022, 23.13], [3.274, 5.511, 18.3], [1.744, 8.615, 16.042], [2.147, 9.977, 20.606], [2.24, 5.682, 24.233], [5.74, 4.438, 22.646], [3.99, 1.582, 24.656], [3.992, 9.64, 24.605], [8.871, 1.112, 16.191], [7.489, 1.584, 24.653], [9.238, 9.682, 22.645], [0.568, 3.478, 20.85], [7.377, 1.708, 19.354], [9.241, 4.432, 22.644], [0.49, 1.58, 24.659], [2.62, 1.218, 19.791], [0.744, 7.235, 19.266], [3.999, 8.938, 20.908], [9.24, 5.685, 24.227], [3.926, 3.496, 21.02], [0.491, 8.268, 23.127], [2.242, 4.431, 22.649], [4.318, 2.489, 16.532], [9.428, 8.338, 18.899], [2.582, 6.943, 15.994], [1.638, 6.504, 17.558], [4.148, 8.104, 13.03], [6.324, 8.482, 18.493], [9.499, 7.058, 14.895], [2.776, 0.801, 14.715], [4.876, 5.858, 19.394], [0.304, 8.51, 14.448], [10.122, 0.27, 14.469], [7.258, 1.774, 17.323], [7.554, 7.844, 12.788], [2.226, 6.769, 14.274], [9.051, 0.573, 18.738], [2.69, 9.231, 17.348], [4.607, 3.648, 13.888], [7.52, 8.293, 20.903], [5.531, 8.49, 16.819], [1.101, 1.895, 14.346], [8.448, 0.72, 12.924], [7.599, 6.202, 14.567], [7.587, 0.311, 14.827], [3.876, 7.833, 17.152], [0.446, 1.903, 18.879], [2.251, 4.204, 20.743], [3.999, 0.82, 15.877], [4.62, 4.016, 15.566], [5.864, 9.134, 13.85], [7.422, 5.61, 20.456]]}, "structure_after_r2SCAN": {"cell_angstrom": [10.5, 10.5, 30.0], "elements": "O O O O Si O O Si O Si O Si O O O O O Si Si O O Si Si Si O Si O O O Si O O O Si Si O O O Si O Si O O Si O Si O O Si O O O O O Si O O O O O O Si O Si Si O O O Si O O Si O O Hf O O O O O Hf O Hf Hf O O O Hf Hf O Hf Hf O O Hf Hf O O O O O O O O O Hf O O Hf Hf O O O O O O O Hf O O O Hf Hf Hf O Hf Hf O O O Hf O O O Hf O O O Hf O Hf O Hf O O O Al O O O O O O Ho O O O O O Al O O Al Ho Ho Ho O O Ho Al Al Al Ho O", "tags": "111010101100111010101010011111110101000001110000000000011001110011110001112212122212112122222111111122121221212212112121112111222212211221112122111111111111111111111111111111", "positions_angstrom": [[2.987, 5.923, 11.604], [7.927, 8.086, 10.002], [1.728, 8.64, 18.516], [5.884, 2.443, 5.612], [9.933, 2.606, 10.686], [0.564, 1.267, 5.527], [6.4, 2.209, 12.156], [8.22, 1.629, 8.412], [8.892, 5.869, 9.1], [4.086, 5.356, 10.549], [4.979, 0.571, 7.378], [3.121, 4.092, 7.795], [6.554, 10.207, 11.934], [0.546, 9.011, 9.799], [1.449, 8.096, 12.192], [8.508, 2.124, 5.373], [9.612, 9.212, 11.894], [9.2, 8.319, 5.989], [1.475, 7.901, 9.066], [8.0, 7.351, 5.383], [5.607, 1.025, 9.868], [5.835, 0.018, 8.631], [8.564, 7.868, 11.504], [1.862, 1.843, 8.889], [3.276, 1.653, 5.743], [4.432, 7.777, 9.161], [8.532, 2.09, 9.942], [3.317, 4.87, 9.204], [9.812, 2.119, 12.217], [2.78, 7.131, 12.667], [6.984, 4.692, 12.917], [0.917, 6.43, 9.481], [7.012, 6.582, 7.66], [10.094, 5.734, 10.155], [3.934, 6.487, 6.282], [2.954, 8.202, 9.69], [9.583, 1.3, 7.609], [5.411, 6.386, 5.588], [4.66, 1.943, 6.562], [0.157, 7.94, 5.34], [6.974, 6.236, 6.059], [1.522, 0.13, 11.729], [2.982, 1.687, 10.033], [5.783, 3.743, 12.513], [1.915, 0.639, 7.798], [9.534, 1.0, 6.006], [1.792, 3.168, 7.927], [2.84, 7.321, 5.423], [8.152, 7.243, 8.621], [7.395, 0.229, 8.224], [2.162, 9.77, 5.537], [4.149, 7.168, 7.724], [7.429, 4.682, 5.741], [3.195, 5.057, 6.507], [1.643, 8.293, 5.92], [4.135, 0.748, 12.076], [5.029, 6.641, 10.131], [9.048, 9.944, 5.738], [7.467, 2.858, 7.654], [10.252, 4.197, 10.563], [5.018, 4.196, 11.132], [5.617, 0.938, 11.467], [4.41, 3.12, 7.651], [1.981, 0.748, 6.152], [2.671, 1.356, 11.628], [0.524, 1.831, 9.792], [5.447, 9.015, 9.013], [2.065, 2.524, 12.481], [7.337, 3.072, 6.046], [9.196, 7.953, 7.592], [1.437, 8.235, 7.517], [0.733, 9.305, 11.354], [3.437, 5.006, 15.956], [0.241, 1.354, 16.5], [2.125, 0.014, 23.83], [0.372, 6.412, 24.255], [6.162, 4.241, 15.658], [2.128, 9.26, 22.246], [7.418, -0.114, 20.364], [5.626, 9.268, 22.243], [9.124, 0.015, 23.828], [5.625, 6.741, 22.444], [5.766, 9.098, 20.004], [5.625, 0.018, 23.827], [6.232, 7.456, 15.278], [8.837, 2.868, 18.507], [5.625, 1.491, 22.437], [7.583, 3.439, 16.649], [7.376, 7.854, 22.726], [7.376, 3.972, 24.2], [5.625, 5.267, 23.831], [0.377, 2.6, 22.728], [3.876, 3.971, 24.203], [1.942, 5.499, 19.7], [7.754, 6.671, 18.614], [9.152, 9.373, 19.997], [3.149, 0.106, 17.183], [9.631, 6.638, 11.448], [7.926, 5.44, 17.12], [9.638, 5.613, 19.278], [0.375, 3.97, 24.2], [9.126, 6.736, 22.434], [0.424, 8.03, 20.622], [7.378, 6.414, 24.253], [7.334, 2.718, 20.62], [7.376, 2.604, 22.726], [2.125, 6.733, 22.44], [4.927, 9.716, 15.584], [3.874, 7.852, 22.73], [9.007, 4.002, 20.145], [7.376, 9.222, 24.201], [0.374, 9.22, 24.197], [8.721, 2.594, 15.282], [2.125, 1.483, 22.439], [5.338, 0.348, 19.046], [5.732, 2.896, 18.535], [3.873, 6.413, 24.258], [5.602, 4.114, 20.116], [9.126, 1.486, 22.439], [2.503, 3.288, 18.438], [0.211, 0.085, 20.252], [3.925, 1.668, 18.292], [3.875, 2.604, 22.728], [3.119, 5.152, 17.949], [1.595, 8.356, 15.762], [2.034, 9.607, 20.229], [2.125, 5.264, 23.832], [5.625, 4.019, 22.245], [3.875, 1.163, 24.254], [3.877, 9.221, 24.204], [8.835, 0.674, 15.994], [7.374, 1.165, 24.252], [9.123, 9.264, 22.243], [0.45, 3.092, 20.463], [7.248, 1.342, 18.973], [9.126, 4.013, 22.242], [0.375, 1.161, 24.258], [2.506, 0.871, 19.503], [0.608, 6.878, 18.878], [3.882, 8.544, 20.52], [9.125, 5.266, 23.826], [3.804, 3.091, 20.612], [0.376, 7.849, 22.726], [2.128, 4.012, 22.247], [4.189, 2.222, 16.232], [9.311, 7.977, 18.479], [2.452, 6.688, 15.7], [1.504, 6.158, 17.196], [4.077, 7.995, 12.936], [6.205, 8.143, 18.153], [9.469, 6.869, 14.819], [2.525, 0.575, 14.47], [4.723, 5.484, 19.044], [0.188, 8.313, 14.194], [9.991, 0.025, 14.301], [7.137, 1.453, 16.967], [7.568, 7.736, 12.737], [2.083, 6.538, 14.012], [8.95, 0.201, 18.307], [2.562, 8.972, 17.019], [4.618, 3.508, 13.602], [7.418, 7.896, 20.517], [5.362, 8.247, 16.528], [0.876, 1.732, 14.136], [8.333, 0.654, 12.83], [7.596, 6.045, 14.481], [7.497, -0.093, 14.643], [3.732, 7.57, 16.847], [0.375, 1.564, 18.578], [2.126, 3.822, 20.343], [3.799, 0.578, 15.56], [4.536, 3.745, 15.286], [5.865, 8.948, 13.664], [7.302, 5.213, 19.993]]}, "notes_on_the_results": {"known_limit": "Where our DFT code holds a lanthanide's 4f shell in the core, it uses pslibrary's PAW files with an added f projector. That projector was set by agreement with VASP, so a repeat in VASP isn't wholly independent. "}, "run_times": ["melt and quench of 2 cells with the learned potential PET-MAD, 64 runs (174 atoms): 2,247 to 5,195 s each on 4 vCPUs (AMD EPYC, Intel Xeon).", "r²SCAN relaxation in our DFT code, 128 runs (174 atoms): 154 to 872 s each on 16 vCPUs (AMD EPYC, Intel Xeon).", "HSE06 single point in our DFT code, 4 runs (174 atoms): 819 to 1,365 s each on 16 vCPUs (AMD EPYC, Intel Xeon)."]}